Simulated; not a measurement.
{"formula": "Ca3Mn2O6", "space_group": "I4/mmm", "property": "effective masses", "method": {"name": "r²SCAN+U without spin–orbit coupling or phonons, as the bare bands' conductivity masses, averaged over each edge's carriers at 300 K", "program": "The DFT code and BoltzTraP2 26.3.1", "known_error": "We have no test on magnets, whose masses depend strongly on the functional and the U."}, "notes": ["A carrier's mass is the harmonic mean over directions.", "The distance to the next band is the least at one k-point, among the states within 0.1 eV of the edge.", "The moments are held in their order, which a real crystal may have lost at 300 K. Another order, even of nearly the same energy, can halve or double a heavy mass.", "Values are capped at 50 mₑ. A heavier mass is only rough, and the interpolation's noise can make it far too light.", "These masses can depend strongly on the U, and with the same U two codes differed by a quarter in one of our tests. Real carriers in such a crystal may hop as small polarons, which are left out.", "The remaining notes are on the crystal's structure and ground state.", "In our tests on oxides, the gap in r²SCAN with a U missed measured ones by 0.5 eV on average, and was about as often too wide as too narrow.", "r²SCAN+U can choose the wrong magnetic order, or give one to a crystal that really has none."], "caution": "Some of these results are doubtful; see the notes after them.", "values": {"electron_mass_mₑ": 1.1, "electron_masses_by_direction_mₑ": {"in the ab plane": 0.73, "along c": "over 50"}, "electron_density_of_states_mass_mₑ": 2.5, "effective_density_of_conduction_states_at_300_K_per_cm3": 1e+20, "distance_to_the_next_conduction_band_of_its_spin_eV": 0.02, "hole_mass_mₑ": 2.6, "hole_masses_by_direction_mₑ": {"in the ab plane": 7.5, "along c": 1.1}, "hole_density_of_states_mass_mₑ": 4.7, "effective_density_of_valence_states_at_300_K_per_cm3": 2.5e+20, "distance_to_the_next_valence_band_of_its_spin_eV": 0.03}, "structure": {"cell": {"a": 3.733, "c": 19.165}, "sites": [["Ca", "2a", 0, 0, 0], ["Ca", "4e", 0, 0, 0.1854], ["Mn", "4e", 0, 0, 0.4056], ["O", "4e", 0, 0, 0.3014], ["O", "8g", 0, 0.5, 0.0809]], "relaxed_in": "r²SCAN+U (U = 1.7 eV on Mn)", "starting_structure": "a calculated one from the Alexandria database"}, "ground_state": {"method": "r²SCAN+U", "program": "dft", "energy_above_hull_meV_per_atom": 62, "magnetic_order": "antiferromagnetic"}, "notes_on_the_results": {"notes": ["Electrons: 0.73 mₑ in the ab plane and 980 along c, with a harmonic mean of 1.09. Their density-of-states mass, with all bands and valleys, is 2.54 mₑ. At the edge's own wavevector, the next band of its spin lies 0.03 eV higher. Among the states within 0.1 eV of the edge, that vertical distance falls to about 0.02 eV.", "The gap of these bands, 1.37 eV, is well under HSE06's, 2.81, but HSE06 can overstate the gaps of such compounds, so either may be the nearer.", "The magnetic cell is twice as large as the crystal's primitive cell. That folds the bands, so the next band can be the same one, brought from another wavevector.", "The remaining notes are on the crystal's structure and ground state.", "Another structure of this formula, one built by analogy in space group R-3c, lies 52 meV per atom below the crystal."]}, "run_times": {"this_property": ["r²SCAN+U single point with band energies, 5 runs (22 atoms, 189 k-points, spin-polarised): from 28 s (bands at 50 k-points) to 84 s (bands at 320 k-points) on 16 vCPUs (AMD EPYC), summing to 4.0 min.", "BoltzTraP2, band interpolation and Boltzmann transport (22 atoms, 8 bands, 540 irreducible k-points): 6 s on 4 vCPUs (AMD EPYC).", "Together these used 65 vCPU-minutes."]}}